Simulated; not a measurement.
{"formula": "CeMgSn", "space_group": "Pnma", "property": "Bader charges", "method": {"name": "r²SCAN, with Bader's analysis of the density", "program": "our DFT code", "known_error": "In our tests on over 100 crystals, our DFT code's and VASP's mean charges of an element differed by 0.01 e in the median, and by about 0.3 e at most, in perchlorates, where our DFT code's match a calculation with all the electrons."}, "notes": ["A Bader charge is not an oxidation state: in a salt it's usually smaller, and in an alloy it also counts how the atoms share the space.", "Our own script averages the atoms' charges, and gives any maximum of the density on a bond between two like atoms of a non-metal or metalloid to those atoms.", "Electrons between the atoms, as in an electride, count as an atom's unless the density has a maximum there.", "The values leave out spin–orbit coupling.", "The remaining notes are on the crystal's structure and ground state.", "r²SCAN leaves the 4f electron of trivalent Ce at the Fermi level, which can make an insulator a metal. A partly filled 4f shell has several states in r²SCAN, and a calculation can end in one that is up to 0.1 eV per atom above the lowest.", "r²SCAN can give a metal moments that are too large, or that the real one lacks, and can choose the wrong order."], "caution": "The crystal's structure or ground state is in some doubt; see the notes after the results.", "values": {"mean_charges_e": {"Ce": 1.19, "Mg": 1.37, "Sn": -2.56}, "mean_basin_volumes_Å3": {"Ce": 26.4, "Mg": 8.9, "Sn": 47.8}}, "structure": {"cell": {"a": 7.879, "b": 4.646, "c": 9.079}, "sites": [["Ce", "4c", 0.0189, 0.25, 0.1769], ["Mg", "4c", 0.1529, 0.25, 0.5647], ["Sn", "4c", 0.2766, 0.25, 0.8812]], "relaxed_in": "r²SCAN", "starting_structure": "a calculated one from the Materials Project"}, "ground_state": {"method": "r²SCAN", "program": "our DFT code", "energy_above_hull_meV_per_atom": 7, "magnetic_order": "ferromagnetic", "kind_of_order_is_decided_in_this_method": false}, "notes_on_the_results": {"notes": ["The remaining notes are on the crystal's structure and ground state.", "The crystal lies 7 meV per atom above another structure of this formula, one from the Materials Project in space group Pnma, which starts out like this one and relaxes to a lower minimum.", "The lower structure of this formula is probably the crystal itself, calculated on other k-points, so the energy above the hull may be only their error."]}, "run_times": {"this_property": ["Our DFT code, r²SCAN single point with Bader charges (12 atoms, 280 k-points, spin-polarised): 5.1 min on 16 vCPUs (AMD EPYC)."]}}